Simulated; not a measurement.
{"material": "Zr₂Ag on c-BN(110)", "family": "contacts to nitride semiconductors", "design": {"semiconductor": "c-BN", "face": "(110)", "contact": "Zr2Ag"}, "name": "Zr₂Ag on c-BN(110)", "semiconductor": "c-BN", "semiconductor_face": "(110)", "contact": "Zr2Ag", "contact_structure": "relaxed from COD 1509570", "contact_space_group": "I4/mmm", "spin": "none, so any magnetic order is left out", "terminating_element": null, "segregated_element": null, "method": "Periodic cells of alternating semiconductor and contact, each with two interfaces and its own orientation of the contact, which takes the strain. The learned potential PET-MAD chose each cell's endings and arrangement. Our DFT code then relaxed all but the semiconductor's middle in r²SCAN (PAW, 480 eV). A barrier joins r²SCAN's Fermi level to the bulk's HSE06 band edges through the electrostatic potential in that middle, with spin–orbit coupling in the valence edge. It and the interface energy are means of the cell's two interfaces. The interface energy is against the bulk semiconductor and the strained contact, whose strain energy is the learned potential's, at the chemical potentials given, which are in the middle of any range that is left free, and against the pure element for any added atoms. That with no reservoir has each cell at the potentials that favour it least, of those that the two crystals allow. A relaxation has settled once its forces are under 0.12 eV/Å and the next step promises under 0.03 eV, or once they are under 0.35 eV/Å and two steps have gained under 0.03 eV.", "check_against_measurements": {"summary": "This method failed its comparison with measurements on such contacts. Against published electron barriers of 13 contacts on GaN and AlN, it was 1.16 eV off (root mean square), though studies of n-type and p-type layers differ by more than that among themselves. Within one study, the difference between two contacts was 1.00 eV off, which is worse than the 0.42 eV of predicting none. AlGaN₂, BN, most compounds and interface energies are unchecked. That comparison came before the search was made to favour stoichiometric faces, and a rerun of most of its cases was still worse than predicting none. The calculated gaps of GaN and AlN are 3.15 and 5.61 eV, against a measured 3.43 (Liu et al., MRS Proceedings) and 6.02 (Physical Review B 82, 075208, 2010). So these values are this method's, and aren't known to be a real contact's.", "properties": {}}, "notes": ["with one cell, the barrier is that of the arrangement found, and another search could give a different one", "every interface is clean and at 0 K; the search lets the outer 3 to 4 Å of each crystal mix, which for a reactive metal can take up most or all of the contact, as that may be only 11 Å thick", "the search is short and can miss the lowest arrangement, and the barriers have no image lowering or band bending", "the k-mesh is shifted to leave out the zone's centre, so states at a band's very edge aren't sampled; a negative barrier means that the Fermi level lies in the band, and its size is rough", "VASP supplied the band edges' small steps from the k-mesh to the true extrema, and the spin–orbit shift", "in choosing the cells, any more or less N than a stoichiometric face has was priced at whichever end of the semiconductor's range of chemical potentials favours it least"], "electron_barrier_eV": 3.12, "hole_barrier_eV": 2.66, "hse06_band_gap_eV": 5.78, "interface_energy_J_per_m2": 2.41, "interface_energy_with_no_reservoir_J_per_m2": 2.71, "values_are": "means over the cells", "cells_without_a_result": 0, "barrier_standard_error_eV": 0.27, "barrier_standard_error_is": "from the 0.27 eV by which such a contact's cells usually scatter", "chemical_potentials_against_the_elements_eV": {"B": -1.32, "N": -1.32, "Zr": -0.08, "Ag": -0.16}, "cells": [{"contact_face": "(001)", "contact_strains_percent": [5.2, -0.8], "area_angstrom2": 55.4, "formula": "Ag10B96N97Zr30", "electron_barrier_eV": 3.12, "hole_barrier_eV": 2.66, "interface_energy_J_per_m2": 2.41, "rough_electron_barriers_at_the_semiconductors_upper_and_lower_faces_from_the_field_in_its_middle_eV": [2.92, 3.32], "k_mesh": [4, 4, 1], "largest_force_eV_per_angstrom": 0.305, "relaxation_settled": true, "thickest_mixed_layer_angstrom": 0.0, "contact_atoms": 40, "contact_atoms_over_3.6_angstrom_from_the_semiconductors": 28, "structure_from_the_learned_potential": {"lattice_angstrom": [[0.0, 7.227, 0.0], [-7.665, 0.0, 0.0], [-0.592, -0.747, 36.76]], "species": ["Zr", "Zr", "Zr", "Zr", "Zr", "Zr", "Zr", "Zr", "Zr", "Zr", "N", "N", "N", "N", "B", "N", "B", "N", "B", "B", "B", "B", "N", "B", "N", "N", "N", "N", "B", "B", "N", "B", "B", "B", "N", "N", "B", "N", "N", "N", "N", "B", "B", "B", "B", "B", "B", "N", "B", "N", "B", "N", "B", "N", "B", "N", "N", "B", "B", "N", "B", "N", "N", "B", "B", "B", "N", "N", "N", "N", "N", "N", "N", "N", "N", "B", "B", "B", "B", "B", "B", "N", "N", "N", "N", "N", "N", "B", "B", "B", "B", "B", "B", "N", "N", "N", "N", "N", "N", "B", "B", "B", "B", "B", "B", "N", "N", "N", "N", "N", "N", "B", "B", "B", "B", "B", "B", "N", "N", "N", "N", "N", "N", "B", "B", "B", "B", "B", "B", "N", "N", "N", "N", "N", "N", "B", "B", "B", "B", "B", "B", "N", "B", "N", "N", "B", "N", "B", "N", "B", "N", "B", "B", "N", "N", "N", "B", "N", "B", "N", "B", "B", "B", "B", "N", "B", "B", "N", "B", "B", "B", "N", "N", "N", "N", "B", "N", "B", "N", "B", "N", "B", "B", "N", "N", "B", "B", "N", "N", "B", "B", "N", "B", "B", "N", "B", "N", "N", "N", "N", "B", "B", "N", "Zr", "Zr", "Zr", "Zr", "Zr", "Zr", "Zr", "Zr", "Zr", "Zr", "Ag", "Ag", "Ag", "Ag", "Ag", "Zr", "Zr", "Zr", "Zr", "Zr", "Zr", "Zr", "Zr", "Zr", "Zr", "Ag", "Ag", "Ag", "Ag", "Ag"], "cartesian_positions_angstrom": [[-2.068, 2.922, -13.621], [-5.062, 1.479, -13.564], [-0.652, 7.115, -13.589], [-3.628, 5.759, -13.484], [-6.699, 4.404, -13.466], [-7.544, 2.128, -11.68], [-6.125, 6.683, -11.445], [-4.303, 3.487, -11.418], [-2.662, 0.732, -11.384], [-1.375, 4.958, -10.546], [-2.631, 6.444, -9.663], [-7.518, 6.282, -9.655], [-2.591, 2.7, -9.615], [-0.01, 2.726, -9.565], [-1.286, 1.888, -9.53], [-5.107, 6.239, -9.526], [-3.794, 5.539, -9.496], [-5.122, 2.718, -9.501], [-6.382, 1.907, -9.456], [-3.858, 1.924, -9.408], [-6.365, 5.534, -9.281], [-0.001, 7.205, -8.357], [-1.268, 0.883, -8.338], [-2.541, -0.007, -8.335], [-6.389, 0.888, -8.307], [-3.811, 4.517, -8.298], [-3.845, 0.887, -8.287], [-1.29, 4.447, -8.272], [-5.111, 0.009, -8.268], [-0.026, 3.612, -8.267], [-6.388, 4.488, -8.249], [-2.545, 3.62, -8.254], [-5.1, 3.63, -8.248], [-1.287, 5.404, -7.051], [-0.007, 6.319, -7.04], [-2.556, 6.326, -7.04], [-1.268, 1.792, -7.011], [-2.56, 2.689, -7.017], [-7.658, 2.697, -7.01], [-5.102, 6.324, -7.003], [-5.109, 2.714, -6.995], [-3.818, 5.424, -6.998], [-6.387, 1.803, -6.99], [-3.836, 1.805, -6.983], [-6.391, 5.434, -6.962], [-0.001, 0.006, -5.747], [-2.546, -0.002, -5.743], [-1.277, 0.9, -5.748], [-2.552, 3.618, -5.736], [-1.28, 4.518, -5.747], [-5.106, 0.004, -5.723], [-6.381, 0.902, -5.737], [-5.112, 3.623, -5.722], [-6.395, 4.523, -5.731], [-0.007, 3.616, -5.729], [-3.833, 4.518, -5.742], [-3.83, 0.896, -5.74], [-1.276, 1.814, -4.47], [-1.275, 5.424, -4.473], [0.0, 6.324, -4.477], [-6.388, 5.428, -4.46], [-2.557, 2.71, -4.471], [-2.553, 6.321, -4.471], [-6.385, 1.815, -4.462], [-3.827, 5.425, -4.467], [-3.831, 1.81, -4.466], [-5.108, 6.321, -4.464], [-5.107, 2.711, -4.466], [0.001, 2.709, -4.468], [-1.278, 4.517, -3.194], [-1.278, 0.903, -3.194], [-6.387, 4.517, -3.194], [-6.387, 0.903, -3.194], [-3.832, 4.517, -3.194], [-3.832, 0.903, -3.194], [0.0, 0.0, -3.194], [0.0, 3.613, -3.194], [-5.11, 0.0, -3.194], [-5.11, 3.613, -3.194], [-2.555, 0.0, -3.194], [-2.555, 3.613, -3.194], [0.0, 6.323, -1.916], [0.0, 2.71, -1.916], [-5.11, 6.323, -1.916], [-5.11, 2.71, -1.916], [-2.555, 6.323, -1.916], [-2.555, 2.71, -1.916], [-6.387, 1.807, -1.916], [-6.387, 5.42, -1.916], [-3.832, 1.807, -1.916], [-3.832, 5.42, -1.916], [-1.278, 1.807, -1.916], [-1.278, 5.42, -1.916], [-6.387, 0.903, -0.639], [-6.387, 4.517, -0.639], [-3.832, 0.903, -0.639], [-3.832, 4.517, -0.639], [-1.278, 0.903, -0.639], [-1.278, 4.517, -0.639], [-5.11, 3.613, -0.639], [-5.11, 7.227, -0.639], [-2.555, 3.613, -0.639], [-2.555, 7.227, -0.639], [0.0, 3.613, -0.639], [0.0, 7.227, -0.639], [-5.11, 2.71, 0.639], [-5.11, 6.323, 0.639], [-2.555, 2.71, 0.639], [-2.555, 6.323, 0.639], [-7.665, 2.71, 0.639], [-7.665, 6.323, 0.639], [-3.832, 5.42, 0.639], [-3.832, 1.807, 0.639], [-1.278, 5.42, 0.639], [-1.278, 1.807, 0.639], [-6.387, 5.42, 0.639], [-6.387, 1.807, 0.639], [-3.832, 4.517, 1.916], [-3.832, 0.903, 1.916], [-1.278, 4.517, 1.916], [-1.278, 0.903, 1.916], [-6.387, 4.517, 1.916], [-6.387, 0.903, 1.916], [-2.555, 0.0, 1.916], [-2.555, 3.613, 1.916], [0.0, 0.0, 1.916], [0.0, 3.613, 1.916], [-5.11, 0.0, 1.916], [-5.11, 3.613, 1.916], [-2.555, 6.323, 3.194], [-2.555, 2.71, 3.194], [0.0, 6.323, 3.194], [0.0, 2.71, 3.194], [-5.11, 6.323, 3.194], [-5.11, 2.71, 3.194], [-1.278, 1.807, 3.194], [-1.278, 5.42, 3.194], [-6.387, 1.807, 3.194], [-6.387, 5.42, 3.194], [-3.832, 1.807, 3.194], [-3.832, 5.42, 3.194], [-6.384, 0.906, 4.463], [-0.005, 3.61, 4.465], [-1.281, 4.511, 4.467], [-3.828, 4.51, 4.47], [-7.658, 0.003, 4.469], [-3.833, 0.904, 4.471], [-5.108, 0.004, 4.467], [-6.39, 4.506, 4.468], [-2.554, 0.005, 4.47], [-1.274, 0.899, 4.472], [-2.553, 3.609, 4.469], [-5.106, 3.61, 4.475], [-0.001, 2.701, 5.736], [-7.66, 6.31, 5.74], [-5.103, 6.316, 5.735], [-6.382, 1.806, 5.734], [-2.559, 6.322, 5.745], [-1.283, 5.422, 5.732], [-2.552, 2.699, 5.752], [-6.377, 5.416, 5.73], [-3.827, 5.41, 5.74], [-3.83, 1.803, 5.746], [-1.275, 1.802, 5.743], [-5.104, 2.706, 5.76], [-5.112, -0.01, 6.979], [-0.002, 3.602, 6.98], [-6.385, 0.898, 7.0], [0.004, -0.006, 6.992], [-2.549, 3.599, 7.007], [-2.556, -0.012, 7.006], [-3.825, 4.494, 7.022], [-1.276, 4.501, 7.017], [-3.837, 0.894, 7.033], [-6.385, 4.496, 7.025], [-5.101, 3.598, 7.036], [-1.278, 0.89, 7.039], [-6.389, 5.424, 8.257], [-5.108, 6.276, 8.259], [-3.833, 5.392, 8.28], [-7.656, 6.292, 8.267], [-6.373, 1.82, 8.285], [-1.273, 5.42, 8.278], [-2.56, 6.276, 8.295], [-0.004, 2.687, 8.296], [-3.846, 1.791, 8.324], [-1.272, 1.773, 8.337], [-2.552, 2.661, 8.334], [-5.107, 2.7, 8.353], [-0.037, 3.731, 9.366], [-5.13, 0.037, 9.375], [-6.372, 0.869, 9.45], [-2.565, 0.034, 9.457], [-2.545, 3.712, 9.496], [-3.83, 4.494, 9.52], [-7.586, -0.0, 9.514], [-3.85, 0.813, 9.591], [-1.271, 4.504, 9.584], [-6.415, 4.549, 9.633], [-1.284, 0.789, 9.631], [-5.086, 3.608, 9.673], [-6.537, 5.73, 10.818], [-5.042, 2.962, 11.16], [-2.831, 1.935, 11.422], [-5.772, 0.776, 11.569], [-1.144, 6.391, 11.578], [-4.204, 5.075, 11.611], [-7.252, 3.586, 11.69], [-6.559, 5.762, 13.595], [-4.947, 2.897, 13.629], [-3.408, 0.026, 13.679], [-1.976, 4.241, 13.737], [-0.414, 1.411, 13.752], [-4.272, 5.056, 15.512], [-2.745, 2.136, 15.628], [-1.14, 6.442, 15.53], [-7.259, 3.626, 15.533], [-5.719, 0.708, 15.501], [-1.925, 4.317, 17.454], [-0.378, 1.426, 17.408], [-6.524, 5.774, 17.43], [-5.01, 2.871, 17.432], [-3.461, -0.049, 17.44], [-4.248, 5.032, 19.468], [-2.693, 2.116, 19.455], [-1.131, 6.51, 19.477], [-7.292, 3.588, 19.486], [-5.764, 0.707, 19.474], [-6.5, 5.776, 21.387], [-5.007, 2.907, 21.354], [-3.463, -0.07, 21.329], [-1.953, 4.302, 21.25], [-0.344, 1.436, 21.456]]}, "structure_relaxed_in_r2scan": {"lattice_angstrom": [[0.0, 7.227, 0.0], [-7.665, 0.0, 0.0], [-0.554, -0.823, 36.863]], "species": ["Zr", "Zr", "Zr", "Zr", "Zr", "Zr", "Zr", "Zr", "Zr", "Zr", "N", "N", "N", "N", "B", "N", "B", "N", "B", "B", "B", "B", "N", "B", "N", "N", "N", "N", "B", "B", "N", "B", "B", "B", "N", "N", "B", "N", "N", "N", "N", "B", "B", "B", "B", "B", "B", "N", "B", "N", "B", "N", "B", "N", "B", "N", "N", "B", "B", "N", "B", "N", "N", "B", "B", "B", "N", "N", "N", "N", "N", "N", "N", "N", "N", "B", "B", "B", "B", "B", "B", "N", "N", "N", "N", "N", "N", "B", "B", "B", "B", "B", "B", "N", "N", "N", "N", "N", "N", "B", "B", "B", "B", "B", "B", "N", "N", "N", "N", "N", "N", "B", "B", "B", "B", "B", "B", "N", "N", "N", "N", "N", "N", "B", "B", "B", "B", "B", "B", "N", "N", "N", "N", "N", "N", "B", "B", "B", "B", "B", "B", "N", "B", "N", "N", "B", "N", "B", "N", "B", "N", "B", "B", "N", "N", "N", "B", "N", "B", "N", "B", "B", "B", "B", "N", "B", "B", "N", "B", "B", "B", "N", "N", "N", "N", "B", "N", "B", "N", "B", "N", "B", "B", "N", "N", "B", "B", "N", "N", "B", "B", "N", "B", "B", "N", "B", "N", "N", "N", "N", "B", "B", "N", "Zr", "Zr", "Zr", "Zr", "Zr", "Zr", "Zr", "Zr", "Zr", "Zr", "Ag", "Ag", "Ag", "Ag", "Ag", "Zr", "Zr", "Zr", "Zr", "Zr", "Zr", "Zr", "Zr", "Zr", "Zr", "Ag", "Ag", "Ag", "Ag", "Ag"], "cartesian_positions_angstrom": [[-2.071, 3.06, -13.631], [-5.048, 1.52, -13.58], [-0.667, 7.213, -13.651], [-3.639, 5.861, -13.41], [-6.641, 4.533, -13.45], [-7.553, 2.286, -11.742], [-6.272, 6.9, -11.395], [-4.273, 3.506, -11.422], [-2.558, 0.726, -11.408], [-1.41, 4.945, -10.475], [-2.636, 6.46, -9.668], [-7.531, 6.297, -9.647], [-2.58, 2.691, -9.607], [-0.02, 2.758, -9.571], [-1.274, 1.901, -9.531], [-5.12, 6.251, -9.577], [-3.795, 5.514, -9.617], [-5.107, 2.729, -9.516], [-6.382, 1.909, -9.535], [-3.852, 1.947, -9.403], [-6.362, 5.548, -9.289], [-0.0, 7.207, -8.37], [-1.261, 0.901, -8.346], [-2.534, 0.001, -8.369], [-6.394, 0.904, -8.333], [-3.814, 4.531, -8.297], [-3.84, 0.899, -8.316], [-1.295, 4.453, -8.266], [-5.114, 0.012, -8.319], [-0.024, 3.624, -8.28], [-6.381, 4.493, -8.267], [-2.56, 3.631, -8.248], [-5.087, 3.637, -8.275], [-1.282, 5.413, -7.063], [-0.002, 6.319, -7.04], [-2.545, 6.332, -7.049], [-1.264, 1.799, -7.027], [-2.557, 2.688, -7.01], [-7.655, 2.697, -7.013], [-5.11, 6.331, -7.02], [-5.106, 2.714, -7.0], [-3.818, 5.436, -7.03], [-6.385, 1.804, -7.025], [-3.835, 1.809, -7.005], [-6.391, 5.433, -6.988], [-0.004, -0.005, -5.761], [-2.551, -0.005, -5.762], [-1.276, 0.898, -5.756], [-2.555, 3.616, -5.74], [-1.28, 4.516, -5.743], [-5.11, 0.005, -5.748], [-6.39, 0.904, -5.748], [-5.102, 3.614, -5.731], [-6.384, 4.516, -5.737], [-0.005, 3.613, -5.745], [-3.83, 4.528, -5.738], [-3.832, 0.904, -5.746], [-1.276, 1.804, -4.474], [-1.28, 5.421, -4.475], [-0.002, 6.326, -4.472], [-6.392, 5.422, -4.467], [-2.554, 2.708, -4.466], [-2.556, 6.325, -4.472], [-6.392, 1.807, -4.469], [-3.834, 5.428, -4.466], [-3.831, 1.806, -4.467], [-5.115, 6.328, -4.47], [-5.111, 2.706, -4.46], [-0.002, 2.711, -4.468], [-1.278, 4.517, -3.194], [-1.278, 0.903, -3.194], [-6.387, 4.517, -3.194], [-6.387, 0.903, -3.194], [-3.832, 4.517, -3.194], [-3.832, 0.903, -3.194], [0.0, 0.0, -3.194], [0.0, 3.613, -3.194], [-5.11, 0.0, -3.194], [-5.11, 3.613, -3.194], [-2.555, 0.0, -3.194], [-2.555, 3.613, -3.194], [0.0, 6.323, -1.916], [0.0, 2.71, -1.916], [-5.11, 6.323, -1.916], [-5.11, 2.71, -1.916], [-2.555, 6.323, -1.916], [-2.555, 2.71, -1.916], [-6.387, 1.807, -1.916], [-6.387, 5.42, -1.916], [-3.832, 1.807, -1.916], [-3.832, 5.42, -1.916], [-1.278, 1.807, -1.916], [-1.278, 5.42, -1.916], [-6.387, 0.903, -0.639], [-6.387, 4.517, -0.639], [-3.832, 0.903, -0.639], [-3.832, 4.517, -0.639], [-1.278, 0.903, -0.639], [-1.278, 4.517, -0.639], [-5.11, 3.613, -0.639], [-5.11, 7.227, -0.639], [-2.555, 3.613, -0.639], [-2.555, 7.227, -0.639], [0.0, 3.613, -0.639], [0.0, 7.227, -0.639], [-5.11, 2.71, 0.639], [-5.11, 6.323, 0.639], [-2.555, 2.71, 0.639], [-2.555, 6.323, 0.639], [-7.665, 2.71, 0.639], [-7.665, 6.323, 0.639], [-3.832, 5.42, 0.639], [-3.832, 1.807, 0.639], [-1.278, 5.42, 0.639], [-1.278, 1.807, 0.639], [-6.387, 5.42, 0.639], [-6.387, 1.807, 0.639], [-3.832, 4.517, 1.916], [-3.832, 0.903, 1.916], [-1.278, 4.517, 1.916], [-1.278, 0.903, 1.916], [-6.387, 4.517, 1.916], [-6.387, 0.903, 1.916], [-2.555, 0.0, 1.916], [-2.555, 3.613, 1.916], [0.0, 0.0, 1.916], [0.0, 3.613, 1.916], [-5.11, 0.0, 1.916], [-5.11, 3.613, 1.916], [-2.555, 6.323, 3.194], [-2.555, 2.71, 3.194], [0.0, 6.323, 3.194], [0.0, 2.71, 3.194], [-5.11, 6.323, 3.194], [-5.11, 2.71, 3.194], [-1.278, 1.807, 3.194], [-1.278, 5.42, 3.194], [-6.387, 1.807, 3.194], [-6.387, 5.42, 3.194], [-3.832, 1.807, 3.194], [-3.832, 5.42, 3.194], [-6.39, 0.905, 4.464], [-0.002, 3.614, 4.465], [-1.277, 4.518, 4.472], [-3.831, 4.508, 4.463], [-7.665, -0.003, 4.47], [-3.831, 0.906, 4.474], [-5.109, 0.005, 4.459], [-6.388, 4.517, 4.469], [-2.556, 0.001, 4.471], [-1.276, 0.901, 4.474], [-2.551, 3.61, 4.472], [-5.111, 3.609, 4.475], [-0.011, 2.709, 5.744], [-7.665, 6.32, 5.746], [-5.108, 6.328, 5.73], [-6.392, 1.805, 5.742], [-2.567, 6.324, 5.75], [-1.288, 5.426, 5.744], [-2.554, 2.709, 5.76], [-6.382, 5.42, 5.736], [-3.837, 5.407, 5.738], [-3.832, 1.807, 5.758], [-1.286, 1.801, 5.759], [-5.113, 2.705, 5.758], [-5.114, 0.011, 6.993], [-0.017, 3.618, 6.997], [-6.39, 0.919, 7.005], [-0.001, 0.015, 7.01], [-2.561, 3.604, 7.043], [-2.566, 0.004, 7.029], [-3.838, 4.501, 7.013], [-1.286, 4.515, 7.023], [-3.841, 0.908, 7.037], [-6.394, 4.505, 7.021], [-5.108, 3.603, 7.046], [-1.284, 0.903, 7.051], [-6.394, 5.441, 8.242], [-5.118, 6.298, 8.243], [-3.838, 5.404, 8.283], [-7.664, 6.323, 8.266], [-6.384, 1.834, 8.316], [-1.282, 5.44, 8.305], [-2.57, 6.301, 8.304], [-0.011, 2.726, 8.326], [-3.848, 1.809, 8.359], [-1.286, 1.788, 8.371], [-2.546, 2.688, 8.364], [-5.121, 2.715, 8.362], [-0.038, 3.812, 9.362], [-5.164, -0.005, 9.423], [-6.385, 0.905, 9.475], [-2.593, 0.009, 9.524], [-2.556, 3.723, 9.613], [-3.835, 4.532, 9.512], [-7.588, 0.028, 9.51], [-3.871, 0.826, 9.598], [-1.266, 4.558, 9.612], [-6.4, 4.593, 9.623], [-1.307, 0.786, 9.664], [-5.058, 3.637, 9.682], [-6.419, 5.802, 10.701], [-5.014, 3.001, 11.167], [-2.788, 1.946, 11.43], [-5.687, 0.839, 11.565], [-1.075, 6.446, 11.559], [-4.035, 5.129, 11.579], [-7.163, 3.6, 11.679], [-6.486, 5.792, 13.573], [-4.89, 2.934, 13.582], [-3.353, 0.025, 13.704], [-1.879, 4.243, 13.737], [-0.35, 1.423, 13.729], [-4.208, 5.053, 15.526], [-2.707, 2.157, 15.65], [-1.087, 6.457, 15.562], [-7.156, 3.653, 15.515], [-5.677, 0.723, 15.493], [-1.866, 4.342, 17.488], [-0.329, 1.459, 17.421], [-6.476, 5.782, 17.472], [-4.957, 2.891, 17.464], [-3.414, -0.031, 17.46], [-4.186, 5.059, 19.518], [-2.648, 2.128, 19.499], [-1.066, 6.547, 19.526], [-7.26, 3.59, 19.539], [-5.721, 0.738, 19.523], [-6.416, 5.77, 21.411], [-4.969, 2.936, 21.441], [-3.437, -0.037, 21.399], [-1.924, 4.324, 21.302], [-0.269, 1.46, 21.578]]}}], "notes_on_the_results": {"notes": ["the search could add or remove atoms at the chemical potentials given, as if from a reservoir, and the interface energy includes what that gained; had the two crystals been their only source, with pure elements left over, the same cells would give 2.71 J/m², or less if those elements reacted in turn"]}, "run_times": ["structure search with the learned potential PET-MAD (233 atoms): 736 s on 16 vCPUs (Intel Xeon).", "r²SCAN relaxation in our DFT code (233 atoms): 387 s on 16 vCPUs (AMD EPYC).", "r²SCAN single point in our DFT code (233 atoms): 607 s on 16 vCPUs (AMD EPYC)."]}